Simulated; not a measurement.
{"formula": "Lu15ScO24", "space_group": "C2", "property": "electronic permittivity and Born charges", "method": {"name": "HSE06 perturbation theory, with the ions held, on the structure from r²SCAN", "program": "dft", "known_error": "In our tests of HSE06 on 19 crystals without moments, the electronic permittivity was typically 2% from the measured one, and at worst 35% too low."}, "notes": ["The indices and the reflectance, at normal incidence, hold well below the gap and above the vibrations, and the polarisability is by Clausius and Mossotti's relation. A single permittivity is a mean over directions, and the single index and the reflectance follow from the mean electronic permittivity. The principal indices are listed lowest first, and the birefringence is their spread.", "Tensors have x along a and y in the plane of a and b, and a Born tensor is that of the atom at its site's listed position, with a row for each direction of the field. An element's sites are numbered in the structure's order.", "The structure's stability wasn't tested in HSE06.", "The remaining notes are on the crystal's structure and ground state.", "The gap in r²SCAN is typically 20 to 30% too narrow, by our tests."], "caution": "Some of these results are doubtful; see the notes after them.", "values": {"electronic_permittivity": 3.65, "refractive_index": 1.91, "principal_refractive_indices": [1.909, 1.909, 1.911], "birefringence": 0.002, "reflectance_below_the_gap": 0.098, "electronic_polarisability_Å3_per_formula_unit": 61.6, "electronic_permittivity_tensor": [[3.65, 0, 0], [0, 3.65, 0], [0, 0, 3.65]], "born_charges_e": [{"site": "Lu1", "mean": 3.55, "tensor": [[3.99, 0, -0.12], [0, 3.4, 0], [-0.19, 0, 3.26]]}, {"site": "Lu2", "mean": 3.54, "tensor": [[3.28, 0, -0.22], [0, 3.39, 0], [-0.16, 0, 3.97]]}, {"site": "Lu3", "mean": 3.55, "tensor": [[3.23, 0, -0.2], [0, 3.43, 0], [-0.14, 0, 3.99]]}, {"site": "Lu4", "mean": 3.69, "tensor": [[4.1, -0.04, -0.07], [0.04, 3.72, 0.64], [-0.03, 0.64, 3.26]]}, {"site": "Lu5", "mean": 3.69, "tensor": [[3.27, -0.58, 0], [-0.59, 3.71, -0.06], [-0.02, 0.05, 4.1]]}, {"site": "Lu6", "mean": 3.53, "tensor": [[3.45, 0.22, -0.03], [0.25, 3.75, -0.28], [-0.02, -0.25, 3.4]]}, {"site": "Lu7", "mean": 3.55, "tensor": [[3.43, -0.25, -0.03], [-0.28, 3.75, 0.24], [-0.03, 0.24, 3.46]]}, {"site": "Lu8", "mean": 3.55, "tensor": [[3.61, 0.26, 0.21], [0.22, 3.46, 0.21], [0.19, 0.28, 3.59]]}, {"site": "Lu9", "mean": 3.54, "tensor": [[3.57, 0.29, 0.23], [0.25, 3.45, 0.25], [0.24, 0.3, 3.6]]}, {"site": "Sc", "mean": 3.62, "tensor": [[4.05, 0, -0.15], [0, 3.47, 0], [-0.21, 0, 3.34]]}, {"site": "O1", "mean": -2.4, "tensor": [[-2.38, 0.43, -0.04], [0.3, -2.66, 0], [0, -0.04, -2.16]]}, {"site": "O2", "mean": -2.39, "tensor": [[-2.32, -0.34, -0.05], [-0.22, -2.63, 0.01], [-0.02, 0.04, -2.22]]}, {"site": "O3", "mean": -2.39, "tensor": [[-2.22, 0.03, 0], [-0.02, -2.63, -0.23], [-0.03, -0.35, -2.32]]}, {"site": "O4", "mean": -2.39, "tensor": [[-2.21, -0.04, -0.01], [0, -2.63, 0.24], [-0.05, 0.33, -2.31]]}, {"site": "O5", "mean": -2.4, "tensor": [[-2.23, 0.08, -0.13], [0.13, -2.22, 0.16], [-0.18, 0.08, -2.75]]}, {"site": "O6", "mean": -2.39, "tensor": [[-2.64, 0.14, -0.19], [0.23, -2.24, 0.14], [-0.14, 0.09, -2.28]]}, {"site": "O7", "mean": -2.39, "tensor": [[-2.67, -0.12, -0.19], [-0.23, -2.22, -0.15], [-0.13, -0.08, -2.28]]}, {"site": "O8", "mean": -2.39, "tensor": [[-2.29, -0.09, -0.16], [-0.15, -2.24, -0.25], [-0.19, -0.13, -2.65]]}, {"site": "O9", "mean": -2.38, "tensor": [[-2.23, 0.04, 0.14], [0.09, -2.29, -0.16], [0.24, -0.16, -2.63]]}, {"site": "O10", "mean": -2.39, "tensor": [[-2.22, -0.06, 0.14], [-0.12, -2.29, 0.16], [0.26, 0.15, -2.65]]}, {"site": "O11", "mean": -2.39, "tensor": [[-2.63, -0.16, 0.26], [-0.18, -2.31, 0.15], [0.14, 0.08, -2.23]]}, {"site": "O12", "mean": -2.39, "tensor": [[-2.67, 0.18, 0.26], [0.19, -2.3, -0.14], [0.14, -0.07, -2.2]]}]}, "structure": {"cell": {"a": 14.585, "b": 10.322, "c": 10.327, "beta": 134.9}, "sites": [["Lu", "2a", 0, -0.0006, 0], ["Lu", "2a", 0, 0.5, 0], ["Lu", "2b", 0, 0.0658, 0.5], ["Lu", "4c", 0.0004, 0.7814, 0.7491], ["Lu", "4c", 0.0014, 0.2846, 0.75], ["Lu", "4c", 0.2157, 0.5337, 0.4672], ["Lu", "4c", 0.2178, 0.0324, 0.9685], ["Lu", "4c", 0.2488, 0.2844, 0.7155], ["Lu", "4c", 0.249, 0.7815, 0.781], ["Sc", "2b", 0, 0.5666, 0.5], ["O", "4c", 0.0938, 0.4173, 0.4893], ["O", "4c", 0.0978, 0.1533, 0.9892], ["O", "4c", 0.0979, 0.6531, 0.2063], ["O", "4c", 0.0978, 0.9123, 0.706], ["O", "4c", 0.1269, 0.6364, 0.7748], ["O", "4c", 0.1298, 0.1429, 0.4767], ["O", "4c", 0.1302, 0.4245, 0.9788], ["O", "4c", 0.1303, 0.9246, 0.2834], ["O", "4c", 0.1376, 0.6837, 0.5202], ["O", "4c", 0.1416, 0.8794, 0.0211], ["O", "4c", 0.1427, 0.1847, 0.7629], ["O", "4c", 0.1426, 0.3797, 0.2645]], "relaxed_in": "r²SCAN", "starting_structure": "a guess, made by putting other elements into another crystal's structure, and relaxing or resizing it with learned potentials"}, "ground_state": {"method": "r²SCAN", "program": "dft", "energy_above_hull_meV_per_atom": 4, "magnetic_order": "none"}, "notes_on_the_results": {"notes": ["Those differ slightly, which adds to the error of any difference between the runs, and can by itself fail a check.", "The field's k-mesh was a little too coarse. So HSE06's response is corrected by two thirds of the change that r²SCAN shows from that mesh to a converged one, since HSE06's electronic permittivity changed by about that share in our tests. Uncorrected, the mean electronic permittivity is 3.60."]}, "run_times": {"this_property": ["HSE06 single point (40 atoms, 4 k-points): 65 s on 16 vCPUs (Intel Xeon).", "HSE06 DFPT permittivity and Born charges with their ground state (40 atoms, 4 k-points): 35 min on 16 vCPUs (Intel Xeon).", "r²SCAN DFPT permittivity and Born charges with their ground state (40 atoms, 4 k-points): 7.3 min on 16 vCPUs (Intel Xeon).", "r²SCAN DFPT permittivity and Born charges with their ground state (40 atoms, 24 k-points, further k-points of its own for the field's response): 2.1 min on 16 vCPUs (Intel Xeon).", "Together these used 12 vCPU-hours."]}}